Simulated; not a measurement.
{"formula": "Bi2S3", "space_group": "Pnma", "property": "how the gap and the moments change with volume and pressure", "method": {"name": "a calculation under pressure, starting from the crystal as relaxed in rev-vdW-DF2", "program": "VASP 6.6.1", "run_in": "rev-vdW-DF2", "as_run": ["VASP calculated the response to pressure, in rev-vdW-DF2."], "in_general": "The crystal is held at 2% less and more volume, or 1% if its gap is narrow, with its shape and atoms relaxed, in the ground state's own method and magnetic order. The gap is that method's own, and not a hybrid's. No slope counts where the two sides differ widely, as when another band edge or spin state takes over. Our DFT code or VASP gives each cell's forces, stress, moments and levels. Our DFT code relaxes the atoms, and our own scripts do so for VASP, whose stress they correct for its cutoff. They also choose the cells and take differences."}, "values": {"gap's_slope_with_the_logarithm_of_the_volume_in_eV": 2.92, "gap's_slope_with_pressure_in_meV_per_GPa": -83.8, "least_direct_gap's_slope_with_the_logarithm_of_the_volume_in_eV": 1.69, "growth_of_the_moments_for_1%_more_volume_in_%": null, "bulk_modulus_under_hydrostatic_pressure_in_GPa": 35}, "structure": {"cell": {"a": 11.301, "b": 4.006, "c": 11.071}, "sites": [["Bi", "4c", 0.0083, 0.25, 0.1742], ["Bi", "4c", 0.3364, 0.25, 0.9671], ["S", "4c", 0.0502, 0.25, 0.6296], ["S", "4c", 0.2167, 0.25, 0.305], ["S", "4c", 0.3777, 0.25, 0.5571]], "relaxed_in": "rev-vdW-DF2", "starting_structure": "a measured one from the Crystallography Open Database"}, "notes_on_the_results": {"notes": ["VASP calculated the response to pressure, in rev-vdW-DF2.", "Under pressure: with 2% less and more volume (steps of 0.02 in ln V), and the shape and atoms relaxed, the pressure changes by +0.76 and −0.63 GPa, which is a bulk modulus of 34.9 GPa. Each 1% of volume changes a by 0.55%, b by 0.16% and c by 0.29%.", "The rev-vdW-DF2 gap changes by −61 meV when squeezed and by +56 meV when stretched, so dE/d ln V is 2.92 eV and dE/dP is −83.8 meV per GPa.", "The least direct gap changes by −37 meV when squeezed and by +30 meV when stretched, so its dE/d ln V is 1.69 eV and its dE/dP is −48.3 meV per GPa."]}, "run_times": {"this_calculation": ["The learned potential PET-OMat, finite-difference Hessian to precondition DFT's relaxation, 8 runs (20 atoms): 8 to 11 s each on 4 vCPUs (AMD EPYC), summing to 79 s.", "VASP, rev-vdW-DF2 relaxation in a fixed cell, 8 runs (20 atoms, 84 k-points): from 5.2 min (2 steps) to 9.5 min (3 steps) on 32 vCPUs (AMD EPYC), summing to 54 min.", "VASP, rev-vdW-DF2 single point with band energies, 3 runs (20 atoms, 20 k-points, bands at 26 k-points): 2.5 to 3.4 min each on 32 vCPUs (AMD EPYC), summing to 9.2 min.", "Together these used 34 vCPU-hours."]}}